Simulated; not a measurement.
{"formula": "ZnInGaO4", "space_group": "R3m", "property": "point defect", "of": {"defect": "Na on In's site"}, "method": {"name": "HSE06 supercell at one k-point, with the atoms relaxed from where r²SCAN left them after a search in PBEsol, and corrected for its size, with r²SCAN's changes of energy in a larger supercell of 175 atoms", "program": "VASP 6.6.1, with our DFT code for the band gap and the permittivities, and pydefect 0.10.1 for the correction", "known_error": "This sort of defect wasn't checked systematically, but donors' levels deeper than 0.1 eV were 0.3 eV from measured ones on average, and anion vacancies' 0.5 eV; it binds localised holes less deeply than our study in r²SCAN, by up to 2 eV in the widest gaps; those tests had no larger supercell and no relaxation in the hybrid. This method failed a later check on impurities of many sorts, though it would have passed without the cases in Ge. It missed 11 of 52 measured levels, and we allowed at most a fifth. With each missed one put at a band edge, it was off by 17% of the gap on average, and a guess of mid-gap by 24%. That leaves out 54 more, which it hadn't settled or hadn't been run for. Of the 33 in hosts other than Ge it missed 2, and was off by 9%, against that guess's 24%."}, "notes": ["Charges from 0 to −2 were calculated, in a supercell of 63 atoms whose images lie 9.9 Å apart. There, at one mean-value k-point, away from Γ, VASP relaxed 16 defect structures with PBEsol, and then, with r²SCAN, the best at each charge that the defect held. A relaxation stops, often at its first step in the second functional, once it is predicted to gain under 4 meV more in the first or 8 meV in the second, and that gain is counted. One that runs out of steps may have up to 50 meV left. The size correction (after Kumagai and Oba) uses a static permittivity of 9.4 to 13.0 by axis.", "This Na has no valence electron left to give once the defect's charge is −2, so at 0 the further holes are on the host's atoms. Only the nearest neighbours are listed, so longer bonds may be left out.", "The remaining notes are on the crystal's structure and ground state.", "The gap of an oxide of Zn, Cd, In or tetravalent Sn in r²SCAN is often half the real one."], "caution": "Some of these results are doubtful; see the notes after them.", "structure": {"cell": {"a": 3.311, "c": 25.764}, "sites": [["Zn", "3a", 0, 0, 0], ["In", "3a", 0, 0, 0.2157], ["Ga", "3a", 0, 0, 0.4316], ["O", "3a", 0, 0, 0.0977], ["O", "3a", 0, 0, 0.3553], ["O", "3a", 0, 0, 0.5074], ["O", "3a", 0, 0, 0.9235]], "relaxed_in": "r²SCAN", "starting_structure": "a calculated one from the Materials Project"}, "values": {"host_band_gap_eV": 3.04, "stable_charges": [0, -1, -2], "further_charges_may_be_stable": true, "transition_levels": [{"charges": "0/-1", "above_valence_band_eV": 0.71, "below_conduction_band_eV": 2.33}, {"charges": "-1/-2", "above_valence_band_eV": 0.92, "below_conduction_band_eV": 2.12}], "capture_of_a_carrier": {"charge_before": -1, "captures": "electron", "zero_phonon_line_eV": 2.12, "relaxation_energy_eV": 1.08, "mean_phonon_energy_meV": 44, "huang_rhys_factor": 24.3, "classical_barrier_to_nonradiative_capture_eV": 0.25, "emission_peak_if_radiative_eV": 1.04, "emission_width_at_300_K_eV": 0.62}}, "ground_state": {"method": "r²SCAN", "program": "our DFT code", "energy_above_hull_meV_per_atom": 22, "magnetic_order": "none"}, "notes_on_the_results": {"notes": ["VASP then relaxed the perfect cell and three of the defect's structures in HSE06, on the same lattice. The perfect cell's atoms moved by up to 0.02 Å, which gained 0.02 eV, and the defect's structures were given the same moves beforehand. The valence-band top is the perfect cell's highest level, moved by r²SCAN's step from its k-point to the true top. The gap of 3.04 eV is HSE06's by our DFT code on r²SCAN's structure, plus the 0.03 eV by which relaxing widened it at the cell's k-point.", "With r²SCAN, VASP also relaxed the states that are stable or nearly so in a larger supercell, of 175 atoms whose images lie 12.8 Å apart, and corrected them likewise. That changed their energies by −0.14 eV at 0, +0.05 eV at −1 and 0.00 eV at −2. HSE06 wasn't run in that cell, and its energies at those charges are given the same changes.", "As the Fermi level rises through the gap, the defect's charge goes from 0 to −1, then −2. (0/−1) lies 0.71 eV above the valence-band top and 2.33 eV below the conduction-band bottom. (−1/−2) lies 0.92 eV above the valence-band top and 2.12 eV below the conduction-band bottom. No positive state was found to be stable in the gap.", "Counting from the valence-band top, the study from r²SCAN's energies, in HSE06's gap of 3.01 eV on r²SCAN's structure, has (0/−1) unsettled at 0.31 eV; (−1/−2) at 1.11 eV. That study's energy at a charge of −1 isn't plain r²SCAN's, whose self-interaction tends to spread a carrier. The trapped hole's energy is taken from its orbital, as calculated in the same structure without that carrier.", "At a charge of −2, it has 6 O at 2.35 Å, where In had 6 O at 2.18 Å. At a charge of −1, with one unpaired electron and 80% of the atoms' spin on one O, it has 6 O at 2.27 to 2.50 Å, where In had 6 O at 2.18 Å. At a charge of 0, it has 6 O at 2.19 to 2.45 Å, where In had 6 O at 2.18 Å, and lies 0.3 Å off the site, and 2 O atoms have moved 1.0 Å off their sites, and two O have formed a bond of 1.50 Å.", "The defect's own relaxation in HSE06 gained 0.05 eV at 0, 0.13 eV at −1 and 0.02 eV at −2. With self-interaction taken out, the study in r²SCAN traps a hole 1.11 eV from the valence-band top, at a charge of −1. Methods can differ by half an eV or more on such a carrier, even on one structure.", "At a charge of −1 the defect can capture an electron from the conduction-band bottom, which frees 2.12 eV. The atoms then move, by 2.7 amu^½ Å in mass-weighted distance, and give 1.08 eV to phonons, so the emission peaks at 1.04 eV. Of that relaxation, 0.34 eV is the correction for the cell's size, mostly for the ions' polarisation beyond it. The motion and its forces are only those within the cell. By the forces that set off that motion, the phonons' mean energy is 44 meV, and so the Huang–Rhys factor is 24. That makes the band 0.51 eV wide at half its height in the cold, and 0.62 eV at 300 K. The two states' parabolas cross 0.25 eV up, which is the classical barrier to capture without light. Any error in HSE06's gap passes into these energies. Stiff modes rule the phonons' mean energy, so the Huang–Rhys factor is a lower bound. In our one test, HSE06 put the emission of C in GaN 0.6 eV too low.", "No run was made at a positive charge, since the search stops where PBEsol shows no level of the defect's own for more holes, so such a state isn't ruled out.", "The charge −1 is stable by only 0.11 eV, which is within this method's error, so it may not be stable at all. HSE06 often makes so wide a gap too narrow, by a few tenths of an eV or, in the widest, by over 2 eV, so levels may lie further from one edge or both than is given, and one just inside the true gap may be missed.", "The functionals r²SCAN and HSE06 agree that this defect can turn negative (an acceptor level), and that it is stable at a charge of 0, −1 and −2. A level counts here however deep it is, and needn't dope the crystal. Further charges may be stable in each. The one level that can be compared is (−1/−2): r²SCAN and HSE06 put it 37% and 30% of the way up their gaps, and differ by 7% of the gap. Levels that aren't settled in r²SCAN are left out of this comparison, and the functionals may differ more on those. These results aren't independent: the hybrid starts from r²SCAN's structures and spins and tries no other charge, and r²SCAN takes HSE06's band edges. The defect wasn't calculated in DD-RSH-CAM.", "Across a series of dopants on In's site in this crystal, r²SCAN, HSE06 and DD-RSH-CAM only partly agree on the trend of the levels that all three give as values. Among 10 dopants, 23 pairs of those levels have the same charges and lie at least 5% of the gap apart in some functional, and all three put 18 of these pairs in the same order. That leaves out any level that one of them doesn't settle, on which they may agree less. On whether a dopant can turn positive, negative, both or neither anywhere in the gap, they agree for 10 of the 11 whose stable charges all three give."]}, "run_times": {"this_property": ["Our DFT code, r²SCAN single point (7 atoms, 121 k-points): 4 s on 4 vCPUs (AMD EPYC).", "Our DFT code, HSE06 single point with band energies (7 atoms, 121 k-points, bands at 3 k-points): 31 s on 16 vCPUs (AMD EPYC).", "Our DFT code, r²SCAN single point with band energies (7 atoms, 432 k-points, bands at 4 k-points): 5 s on 4 vCPUs (AMD EPYC).", "Our DFT code, r²SCAN DFPT Γ-point phonons, permittivity and Born charges with their ground state (7 atoms, 256 k-points, further k-points of its own for the field's response): 15 s on 16 vCPUs (AMD EPYC).", "pydefect, finite-size charge corrections, 22 runs: 2 to 5 s each on 4 vCPUs, summing to 61 s.", "Its runs, timed or not, include those on the perfect crystal, and the semilocal search for the defect's structures."]}}